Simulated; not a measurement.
{"formula": "Ag2GeSeS2", "space_group": "Cmc2_1", "property": "Seebeck coefficient against doping and temperature", "of": {"carriers": "holes"}, "method": {"name": "Boltzmann equation at a constant relaxation time, on HSE06's bands with spin–orbit coupling, as our own script fitted them to its levels and r²SCAN's", "program": "The DFT code and BoltzTraP2 26.3.1", "known_error": "In our tests on 16 doped crystals with gaps under 1 eV in r²SCAN, it missed 66 measured coefficients by 20 μV/K in the median, and nine in ten by under 70."}, "notes": ["BoltzTraP2 interpolated the bands from 182 k-points that symmetry leaves distinct, and misses further points near the edges by about 1 meV.", "Each mass is that of one parabolic band with as many holes and the same conductivity or Seebeck coefficient.", "The values without an axis are for grains of all orientations side by side.", "While one sign of carrier conducts, the coefficient depends on how the relaxation time changes with energy, and not on its length. The second set of values has scattering in proportion to the density of states, which in doped crystals missed measurements by more, nearly always falling short, and sometimes had the wrong sign.", "The highest power factor is sought among the dopings of 10¹⁷ to 10²¹ per cm³ that give the coefficient the carriers' own sign, and leave the Fermi level within 0.5 eV of the gap.", "Doping only moves the Fermi level in the static crystal's bands, which is crude at 10²¹ per cm³. Phonon drag and polarons are left out, and whether the crystal can be so doped or so heated isn't calculated.", "The remaining notes are on the crystal's structure and ground state.", "r²SCAN puts Cu's and Ag's filled d levels too high, so such a compound's gap is typically 0.6 to 1.1 eV too narrow, and can close."], "caution": "Some of these results are doubtful; see the notes after them.", "values": {"net_doping_per_cm3": [1e+18, 1e+19, 1e+20, 1e+21], "seebeck_coefficient_microvolt_per_K": {"300 K": [551, 355, 180, 69], "600 K": [672, 474, 282, 120], "900 K": [732, 534, 338, 156]}, "seebeck_coefficient_with_scattering_by_density_of_states_microvolt_per_K": {"300 K": [465, 270, 98, 28], "600 K": [582, 385, 196, 59], "900 K": [634, 453, 259, 92]}, "seebeck_coefficient_by_axis_microvolt_per_K": {"a": {"300 K": [572, 375, 191, 46], "600 K": [664, 466, 271, 95], "900 K": [717, 519, 322, 140]}, "b": {"300 K": [583, 387, 208, 82], "600 K": [698, 500, 306, 131], "900 K": [748, 550, 354, 164]}, "c": {"300 K": [530, 334, 161, 75], "600 K": [662, 465, 275, 125], "900 K": [729, 532, 337, 159]}}, "conductivity_over_relaxation_time_1e18_per_ohm_m_s": {"300 K": [0.039, 0.38, 3.3, 21], "600 K": [0.026, 0.26, 2.5, 19], "900 K": [0.02, 0.2, 2.0, 16]}, "conductivity_over_relaxation_time_by_axis_1e18_per_ohm_m_s": {"a": {"300 K": [0.028, 0.28, 2.7, 17], "600 K": [0.02, 0.2, 1.9, 13], "900 K": [0.015, 0.15, 1.4, 11]}, "b": {"300 K": [0.023, 0.23, 2.3, 20], "600 K": [0.02, 0.2, 2.0, 18], "900 K": [0.017, 0.17, 1.7, 15]}, "c": {"300 K": [0.064, 0.62, 5.0, 28], "600 K": [0.038, 0.37, 3.5, 26], "900 K": [0.028, 0.28, 2.7, 23]}}, "undoped_seebeck_coefficient_microvolt_per_K": {"900 K": -572}, "undoped_seebeck_coefficient_with_scattering_by_density_of_states_microvolt_per_K": {"900 K": -785}, "undoped_seebeck_coefficient_by_axis_microvolt_per_K": {"a": {"900 K": -590}, "b": {"900 K": -573}, "c": {"900 K": -562}}, "undoped_conductivity_over_relaxation_time_1e18_per_ohm_m_s": {"900 K": 0.00091}, "undoped_conductivity_over_relaxation_time_by_axis_1e18_per_ohm_m_s": {"a": {"900 K": 0.00071}, "b": {"900 K": 0.00079}, "c": {"900 K": 0.0012}}, "undoped_carriers_of_each_sign_per_cm3": {"900 K": 6400000000000000.0}, "fermi_level_below_the_valence_band_top_eV": {"300 K": [-0.1, -0.04, 0.03, 0.15], "600 K": [-0.28, -0.16, -0.03, 0.13], "900 K": [-0.48, -0.3, -0.12, 0.09]}, "conductivity_mass_in_electron_masses": {"300 K": [0.73, 0.74, 0.85, 1.3], "600 K": [1.1, 1.1, 1.1, 1.5], "900 K": [1.4, 1.4, 1.4, 1.7]}, "seebeck_mass_in_electron_masses": {"300 K": [1.6, 1.6, 1.7, 2.4], "600 K": [2.0, 2.0, 2.1, 2.2], "900 K": [2.1, 2.1, 2.1, 2.2]}, "highest_power_factor_over_relaxation_time_1e10_W_per_m_K2_s": {"300 K": 12, "600 K": 29, "900 K": 40}, "doping_at_that_power_factor_per_cm3": {"300 K": 4e+20, "600 K": 6e+20, "900 K": 8e+20}, "seebeck_coefficient_at_that_power_factor_microvolt_per_K": {"300 K": 108, "600 K": 154, "900 K": 170}, "gap_of_these_bands_eV": 1.45}, "structure": {"cell": {"a": 11.938, "b": 7.113, "c": 6.653}, "sites": [["Ag", "8b", 0.1678, 0.1428, 0], ["Ge", "4a", 0, 0.3344, 0.4588], ["Se", "4a", 0, 0.347, 0.8302], ["S", "8b", 0.1554, 0.1912, 0.3758]], "relaxed_in": "r²SCAN", "starting_structure": "a calculated one, made by putting other elements into a structure from the Materials Project or the Crystallography Open Database and relaxing it with the learned potential PET-OMat"}, "ground_state": {"method": "r²SCAN", "program": "dft", "energy_above_hull_meV_per_atom": 9, "magnetic_order": "none"}, "notes_on_the_results": {"notes": ["The bands are r²SCAN's, corrected by a fit to HSE06's own levels at 38 k-points. Near the edges the fit misses a point that is left out of it by about 4 meV, on average.", "The bands have a gap of 1.45 eV, against a gap of 0.78 eV in r²SCAN with spin–orbit coupling.", "Within 0.3 eV of their top, the valence bands have maxima at Γ (one valley), at a point near k = (1, 0.27, 0) (2 valleys, with one spin), at a point near k = (1, 0.27, 0) (2 valleys, with one spin, 0.03 eV lower), at Γ (one valley, 0.09 eV lower) and further off at other points. Here k is in the reciprocal axes of the conventional cell. Valleys with a barrier of under 15 meV between them count as one. Where the coupling parts the spins, a valley that is named for a point may lie beside it.", "At 900 K and light doping, the undoped crystal's own electrons and holes shrink the second set's values, which then hang on the gap.", "The undoped values hang on the gap, and the coefficient above all on the assumption that electrons and holes have the same relaxation time. At 900 K they hold only for a perfect crystal, since a real one's defects can outnumber so few carriers. At 900 K the coefficient can be tens of μV/K off, since the sums count no state over 18 kT from the Fermi level. At 300 and 600 K the gap is too wide for the sums to give them."]}, "run_times": {"this_property": ["r²SCAN+SOC single point with band energies, 8 runs (12 atoms, 72 k-points): from 22 s (bands at 4 k-points) to 71 s (bands at 88 k-points) on 16 vCPUs (AMD EPYC), summing to 5.4 min.", "Gaussian-process model of a hybrid's correction to the bands, 3 runs: 1 to 2 s each on 4 vCPUs (AMD EPYC), summing to 4 s.", "HSE06+SOC single point with band energies, 4 runs (12 atoms, 3×3×3 k-mesh, light settings): from 1.7 min (bands at 6 k-points) to 3.0 min (bands at 9 k-points) on 32 vCPUs (AMD EPYC), summing to 9.3 min.", "BoltzTraP2, band interpolation and Boltzmann transport (12 atoms, 16 bands, 182 irreducible k-points): 11 s on 4 vCPUs (AMD EPYC).", "BoltzTraP2, band interpolation and search for valleys (12 atoms, 16 bands, 182 irreducible k-points): 8 s on 4 vCPUs (AMD EPYC).", "Together these used 6.4 vCPU-hours."]}}